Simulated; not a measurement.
{"formula": "AgMg2InSe4", "space_group": "Cm", "property": "Pockels effect", "method": {"name": "r²SCAN perturbation theory for χ⁽²⁾, the Raman tensors and the Born charges, and r²SCAN+rVV10 finite displacements for the vibrations at Γ, in a clamped cell at 0 K and at low optical frequency", "program": "The DFT code, with our own scripts for combining those by Veithen, Gonze and Ghosez's formula", "known_error": "The error of these figures isn't known, since our tests against measurement counted no such run."}, "notes": ["The remaining notes are on the crystal's structure and ground state.", "r²SCAN+rVV10 puts Cu's and Ag's filled d levels too high, so such a compound's gap is typically 0.6 to 1.1 eV too narrow, and can close."], "caution": "Some of these results are doubtful; see the notes after them.", "structure": {"cell": {"a": 15.444, "b": 4.238, "c": 7.34, "beta": 117.11}, "sites": [["Ag", "2a", 0, 0, 0], ["Mg", "2a", 0.2277, 0, 0.5757], ["Mg", "2a", 0.7388, 0, 0.0929], ["In", "2a", 0.4761, 0, 0.52], ["Se", "2a", 0.1876, 0, 0.2022], ["Se", "2a", 0.413, 0, 0.7843], ["Se", "2a", 0.6687, 0, 0.6945], ["Se", "2a", 0.9296, 0, 0.2799]], "relaxed_in": "r²SCAN+rVV10", "starting_structure": "a calculated one, made by putting other elements into a structure from the Materials Project or the Crystallography Open Database and relaxing it with the learned potential PET-OMat"}, "values": {"largest_r_pm_per_V": null, "largest_n3r_pm_per_V": null, "largest_n3r_over_the_permittivity_along_the_field_pm_per_V": null}, "ground_state": {"method": "r²SCAN+rVV10", "program": "dft", "energy_above_hull_meV_per_atom": 36, "magnetic_order": "none"}, "notes_on_the_results": {"notes": ["This run failed a check, so its figures are only in these notes, as calculated, and aren't given as values. In r²SCAN+rVV10 the least direct gap is only 0.60 eV, under our limit of 0.7 eV, below which a response of third order depends strongly on the gap, and may not be converged.", "The electrons' response keeps r²SCAN's own gap, which is about 0.6 eV on its k-mesh, though a mesh can miss the band edges. The cell is clamped, as above its acoustic resonances, so the part that a piezoelectric strain adds is left out.", "r in pm/V, with its electrons' and its ions' parts in brackets, and x along a, y along b and z normal to both: r₆₂ = −5.69 (−5.48, −0.20), r₂₁ = −4.25 (−5.26, +1.01), r₂₃ = +3.23 (+1.34, +1.89), r₃₃ = +1.83 (+1.39, +0.44), r₃₁ = +1.63 (−0.68, +2.32), r₄₂ = +1.52 (+1.28, +0.24), and the other independent entries are smaller.", "The largest coefficient for any polarisation of the light and direction of the field is 6.72 pm/V, for light polarised at θ = 83° from z and φ = 128° from x, and a field at θ = 72° from z and φ = 117° from x. The clamped permittivity along that field is 8.86.", "Of that coefficient, taken as positive, the electrons give +6.60 pm/V and the ions +0.12. The ions' largest parts come from the vibrations at 150 cm⁻¹ (+0.74 pm/V, with its kinetic energy 66% on Se and 32% on Ag) and 225 cm⁻¹ (+0.68 pm/V, with 52% on Se and 47% on In).", "The electrons' refractive index n at low frequency is 2.392 for light polarised at θ = 57° from z and φ = 0° from x; 2.443 at θ = 33° from z and φ = 180° from x; 2.464 along b (x lies along a, and z is normal to a and b). A field E changes the refractive index n by −n³rE/2.", "The product n³r reaches 98.4 pm/V, for about the same light and field as r.", "The ratio of n³r to the clamped permittivity along the field reaches 11.2 pm/V, for about the same light and field as n³r. That permittivity is 8.75."]}, "run_times": {"this_property": ["r²SCAN DFPT Raman tensors and χ⁽²⁾ with their ground state (8 atoms, 108 k-points, 600-point k-mesh for the density and further k-points of its own for the field's response): 10 min on 16 vCPUs (AMD EPYC).", "r²SCAN+rVV10 finite-difference Γ-point phonons with their ground state (8 atoms, 200 k-points): 4.1 min on 16 vCPUs (AMD EPYC).", "r²SCAN DFPT permittivity and Born charges with their ground state (8 atoms, 200 k-points, further k-points of its own for the field's response): 84 s on 16 vCPUs (AMD EPYC).", "Together these used 4.2 vCPU-hours."]}}